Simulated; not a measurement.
{"formula": "MgNb4O10", "space_group": "P1", "property": "lattice thermal conductivity", "of": {"temperature_K": 600}, "method": {"name": "the phonons' Boltzmann equation with three-phonon, four-phonon and isotope scattering, and wave-like tunnelling between branches, on forces from r²SCAN", "program": "The DFT code, phono3py 4.13 and FourPhonon 1.3, with our own scripts for the force constants", "known_error": "In our test of r²SCAN near 300 K on 44 crystals that are bonded in three dimensions, it lay typically 13% above single crystals' measured values and 50% above polycrystals', and one in ten was off by a factor of 2."}, "notes": ["The crystal is taken as perfectly ordered, and any mixing of its elements on one kind of site, as in a solid solution, would usually lower the conductivity, and greatly if their masses differ widely.", "The conductivity is a mean over directions, for the perfect lattice as it is at 0 K, whether or not that survives to this temperature.", "The force constants were fitted to the forces in 296 randomly displaced supercells, with Born charges found by perturbation theory with r²SCAN.", "The strongest bonds set the cubic forces' share, which says little of a loosely held atom.", "The carriers' medians are weighted by the heat that each mode carries, and that of the free path needn't be the product of the other two. These medians follow whichever modes still carry the heat, so more scattering can raise them.", "Branches are counted from the lowest at each wavevector.", "The phonons' mesh has 567 wavevectors, and a listed mode's share of the heat is that of all its equivalent wavevectors together. The modes nearest Γ also stand for the longer waves that the mesh misses, so their shares, and those of the lowest frequencies, depend on the mesh.", "Tunnelling between branches is in the conductivity, and is left out of the shares of the heat and of the medians.", "An element's sites are numbered in the order in which the structure lists them.", "Wavevectors q are in the reciprocal axes of the conventional cell."], "caution": "The crystal's structure or ground state is in some doubt; see the notes after the results.", "values": {"conductivity_W_per_m_K": 3.2, "conductivity_by_axis_W_per_m_K": {"a": 3.3, "b": 3.5, "c": 2.9}, "principal_conductivities_W_per_m_K": [2.8, 3.1, 3.8], "isotopically_pure_conductivity_W_per_m_K": 3.2, "conductivity_in_100_nm_grains_W_per_m_K": 2.6, "conductivity_by_axis_within_one_100_nm_grain_W_per_m_K": {"a": 2.7, "b": 2.9, "c": 2.4}, "frequency_below_which_heat_is_carried_in_100_nm_grains_cm-1": {"50%": 78, "90%": 260}, "percent_of_heat_by_the_lowest_three_branches_in_100_nm_grains": 78, "lattice_thermal_diffusivity_mm2_per_s": 1.0, "isochoric_heat_capacity_MJ_per_m3_K": 3.23, "heat_carriers": {"median_free_path_nm": 19, "median_speed_km_per_s": 3.6, "median_lifetime_ps": 4.6, "percent_of_heat_capacity_that_carries_half_the_heat": 0.47}, "frequency_below_which_heat_is_carried_cm-1": {"50%": 67, "90%": 210}, "percent_of_heat_by_frequency_cm-1": {"0 to 50": 28, "50 to 100": 46, "100 to 150": 12, "150 to 200": 4, "200 to 250": 2, "250 to 300": 2, "300 to 350": 1, "over 350": 5}, "percent_of_heat_by_branch": {"1": 26, "2": 33, "3": 25, "4": 2, "5": 1, "6": 1, "7 to 45": 13}, "modes_that_carry_the_most_heat": [{"branch": 3, "at": "q = (0, 1/9, 0)", "equivalent_wavevectors": 2, "frequency_cm-1": 48, "speed_km_per_s": 6.8, "lifetime_ps": 12, "percent_of_heat": 3.1}, {"branch": 3, "at": "q = (1/9, 0, 0)", "equivalent_wavevectors": 2, "frequency_cm-1": 56, "speed_km_per_s": 6.8, "lifetime_ps": 10, "percent_of_heat": 3.0}, {"branch": 1, "at": "q = (0, 1/9, 0)", "equivalent_wavevectors": 2, "frequency_cm-1": 25, "speed_km_per_s": 3.8, "lifetime_ps": 30, "percent_of_heat": 2.4}, {"branch": 2, "at": "q = (0, 0, 1/7)", "equivalent_wavevectors": 2, "frequency_cm-1": 30, "speed_km_per_s": 3.8, "lifetime_ps": 28, "percent_of_heat": 2.4}, {"branch": 3, "at": "q = (0, 1/9, 1/7)", "equivalent_wavevectors": 2, "frequency_cm-1": 63, "speed_km_per_s": 6.9, "lifetime_ps": 8.4, "percent_of_heat": 2.3}, {"branch": 3, "at": "q = (1/9, 0, 1/7)", "equivalent_wavevectors": 2, "frequency_cm-1": 60, "speed_km_per_s": 6.7, "lifetime_ps": 7.4, "percent_of_heat": 2.1}, {"branch": 1, "at": "q = (0, 0, 1/7)", "equivalent_wavevectors": 2, "frequency_cm-1": 28, "speed_km_per_s": 3.6, "lifetime_ps": 26, "percent_of_heat": 2.0}, {"branch": 1, "at": "q = (1/9, −1/9, 0)", "equivalent_wavevectors": 2, "frequency_cm-1": 34, "speed_km_per_s": 3.3, "lifetime_ps": 29, "percent_of_heat": 1.7}], "heat_capacity_weighted_anharmonic_linewidth_percent_of_frequency": 3.8, "cubic_forces_at_classical_thermal_displacements_percent_of_harmonic": 21, "four_phonon_percent_of_heat_carrying_phonons_scattering": 8, "tunnelling_percent_of_conductivity": 22}, "structure": {"cell": {"a": 5.039, "b": 5.611, "c": 6.912, "alpha": 76.69, "beta": 69.39, "gamma": 89.98}, "sites": [["Mg", "1a", 0, 0, 0], ["Nb", "1a", 0.1622, 0.4451, 0.622], ["Nb", "1a", 0.3569, 0.8457, 0.2815], ["Nb", "1a", 0.6344, 0.9206, 0.6842], ["Nb", "1a", 0.8945, 0.3805, 0.2152], ["O", "1a", 0.0092, 0.7988, 0.5482], ["O", "1a", 0.1009, 0.6856, 0.152], ["O", "1a", 0.1836, 0.1492, 0.1722], ["O", "1a", 0.3173, 0.1258, 0.7225], ["O", "1a", 0.4191, 0.6434, 0.7139], ["O", "1a", 0.5061, 0.4953, 0.3418], ["O", "1a", 0.6364, 0.0183, 0.3372], ["O", "1a", 0.6566, 0.893, 0.9549], ["O", "1a", 0.8968, 0.2857, 0.5336], ["O", "1a", 0.8963, 0.3755, 0.9439]], "relaxed_in": "r²SCAN", "starting_structure": "a calculated one from the Materials Project"}, "ground_state": {"method": "r²SCAN", "program": "dft", "energy_above_hull_meV_per_atom": 73, "magnetic_order": "none"}, "notes_on_the_results": {"notes": ["The direction of the lowest principal value lies 14° from the normal to a and b.", "The conductivity would be 7% higher without four-phonon scattering, and unchanged in the relaxation-time approximation.", "Our own correction for the longest sound waves, which phono3py's mesh samples poorly, gives 13% of the conductivity.", "The grains' walls are taken to scatter every phonon. The conductivity in grains includes 0.71 W/(m K) of tunnelling, which was calculated again with the walls' scattering added to the modes' widths. The values by axis within one grain include tunnelling.", "Tunnelling isn't calculated again for the mean values without four-phonon scattering and with one isotope of each element, but is held at 0.71 W/(m K).", "By the fitted force constants, the lowest optical mode at Γ is 134 cm⁻¹, with 82% of its kinetic energy on Nb (26% on Nb3 and 23% on Nb1) and 15% on O; and the lowest mode of the waves that double the cell, at q = (0, 0, 1/2), is 74 cm⁻¹, with 73% of its kinetic energy on Nb (22% on Nb4 and 20% on Nb1) and 23% on O. A mode can be low because its atoms are heavy, so these shares needn't show which atom is held most loosely.", "A separate calculation of its harmonic spectrum, by frozen waves, found no imaginary mode at its own wavevectors.", "The remaining notes are on the crystal's structure and ground state.", "Learned potentials relaxed some other structures of this formula and put them higher, and DFT didn't calculate them, so one may still be lower.", "At its size, the gap in r²SCAN is typically 20 to 40% too narrow, by our tests, and can be under half the real one."]}, "run_times": {"this_property": ["Drawing of randomly displaced supercells: 7 s on 4 vCPUs (Intel Xeon).", "r²SCAN single point, 300 runs: from 4 s (45 atoms, 12 k-points) to 39 s (75 atoms, 12 k-points) on 16 vCPUs, summing to 65 min.", "r²SCAN DFPT permittivity and Born charges with their ground state (15 atoms, 240 k-points, further k-points of its own for the field's response): 2.7 min on 16 vCPUs (Intel Xeon).", "phono3py and FourPhonon, phonon Boltzmann transport with three-phonon scattering and randomly sampled four-phonon processes, after a fit of force constants to given forces (15 atoms, 567 three-phonon q-points): 23 min on 32 vCPUs (AMD EPYC).", "Together these used 30 vCPU-hours."]}}